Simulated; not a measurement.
{"formula": "Sr4Mg", "space_group": "I4/mmm", "property": "orbital make-up of the electronic states", "method": {"name": "r²SCAN, with Löwdin's projections of the states", "program": "our DFT code", "known_error": "In our tests on 61 crystals, our DFT code and VASP agreed within 0.05 eV on a centre and 1 point on a share nine times in ten, but another choice of orbitals often changes a share by 10 to 60% of itself, and typically moves a centre by 0.1 eV, or by 0.3 for an early metal's d and 0.7 for a metal's p."}, "notes": ["Our DFT code projects the states on free atoms' orbitals, made orthogonal by Löwdin's method, and our own script averages over energy, so counts and shares are approximate."], "caution": "The crystal's structure or ground state is in some doubt; see the notes after the results.", "values": {"shares_at_the_fermi_level_percent": null}, "structure": {"cell": {"a": 4.251, "c": 27.195}, "sites": [["Sr", "4e", 0, 0, 0.1917], ["Sr", "4e", 0, 0, 0.425], ["Mg", "2a", 0, 0, 0]], "relaxed_in": "r²SCAN", "starting_structure": "a calculated one from the Alexandria database"}, "ground_state": {"method": "r²SCAN", "program": "our DFT code", "energy_above_hull_meV_per_atom": 23, "magnetic_order": "ferromagnetic", "kind_of_order_is_decided_in_this_method": false}, "notes_on_the_results": {"notes": ["This analysis names no shell of its elements.", "A run for this analysis departs from the ground state's: a moment differs by 0.41 μB. So one of the two isn't converged, or they are in different states. For that reason its figures, which follow, don't count as the crystal's values. States at the Fermi level, per eV and per atom of each element: Sr 4d 0.893. So the states there are 71% Sr 4d and 29% in other orbitals. The d shell of Sr is wide enough to take in part of its neighbours' states, so its share can be too high. All the states, of both spins, per eV and atom: 1.001 at the Fermi level. Below it they average 1.126 over 0.3 eV and 0.774 over 1.5 eV, and above it 1.160 and 1.338. Within 1.5 eV of the Fermi level, and averaged over about 0.1 eV, that density is highest (1.75) at +0.95 eV. It is lowest (0.51) at the lower end of that range.", "The remaining notes are on the crystal's structure and ground state.", "The magnetic order is undecided, since no order with opposed spins was tried. DFT often gives a metal weak moments that the real one lacks, so this one's may not be real."]}, "run_times": {"this_property": ["Our DFT code, r²SCAN single point with density of states, 4 runs (5 atoms, 16×16×16 k-mesh for the density of states, spin-polarised): from 73 s (9×9×9 k-mesh) to 2.0 min (13×13×13 k-mesh) on 16 vCPUs (AMD EPYC), summing to 6.2 min."]}}